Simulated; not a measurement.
{"series": "the step X• + H₂O → X–OH + H (X is the site's own atom), at the dangling bonds in a stack of Si₂N₂O on Si(001)", "what_changes": "the site", "about": "These values are gathered from the members' own records, and the series may have further members that aren't given here. A pair of members is compared in the methods that have both. The methods disagree on it if two put it in opposite orders, each by more than any stated margin, and it's otherwise too close to tell if one is within that margin. Signs are counted likewise. A percentage is null where the mean size is within the margin. Agreement between methods doesn't show that they're right.", "quantities": [{"quantity": "the reverse barrier, in eV", "methods_and_checks": ["Plane-wave PAW DFT, with waves that fade out about a cutoff of 510 eV and end at 561, the one k-point (¼, ¼, ¼) and 0.01 eV of Gaussian smearing. A learned potential proposed each route, and r²SCAN and HSE06 each relaxed its ends and its elastic band, unless a member's note says otherwise. The other hybrids are single points on HSE06's path, and the other functionals on r²SCAN's. Each member has its own lowest route, so the partner atoms can differ, as well as what the series changes. A route has a start and an end. Each is this route's own local minimum, with the reactants or the products side by side, and their lowest form can lie well under it. A site alone was relaxed once from the clean stack's structure, with no search for lower forms. Against 10 measured activation energies of H₂'s reaction with dangling bonds and of the H's loss, with zero-point terms, HSE06 was 0.35 eV off on average (16% of their size). That missed our marks, but beat predicting no change between like cases. The others' mean misses were: HISS 0.36 eV (17%), r²SCAN 0.39 eV (18%). At the Si and Ge of a channel, its barriers counted from H₂ in the gas were on average 0.33 eV too low (21%), and its energies to free an H atom 0.48 eV too high (18%). Some of the measured barriers count from H₂ dissolved in the oxide, which could move that first error by 0.1 eV (6%) either way. Those are all in Si, SiGe, SiC or SiO₂, and no other material's, passivant's or step's energy was checked."], "members": [{"member": "a dangling bond on Si, backed by three Si, at H120, 1.0 Å into the Si from interface 2, Si(001) under Si₂N₂O", "note": "In HSE06 and r²SCAN the step between the relaxed ends differs from its name, as Si8–Si16 also breaks and Si8–O245 is bonded at both ends. In HSE06 and r²SCAN the H that is given off ends bonded to Si8, and not as a free atom.", "HSE06": 1.29, "HISS": 1.58, "LC-ωPBE": 1.59, "r²SCAN": 1.24, "r²SCAN+rVV10": 1.22, "RPBE": 1.02}, {"member": "a dangling bond on Si, backed by two N and one O, at H176, 3.4 Å into the amorphous Si₂N₂O from interface 2, Si(001) under Si₂N₂O", "note": "In HSE06 and r²SCAN the step between the relaxed ends differs from its name, as N162–Si175 also breaks, Si193–O245 also forms and Si175–O245 is bonded at both ends. In HSE06 and r²SCAN the H that is given off ends bonded to Si10, and not as a free atom.", "r²SCAN": 1.81, "r²SCAN+rVV10": 1.77}, {"member": "a dangling bond on Si, backed by two N and one O, at H178, 3.5 Å into the amorphous Si₂N₂O from interface 1, Si(001) under Si₂N₂O", "note": "In HSE06 and r²SCAN the H that is given off ends bonded to Si197, and not as a free atom.", "HSE06": 1.25, "HISS": 1.34, "LC-ωPBE": 1.22, "r²SCAN": 1.26, "r²SCAN+rVV10": 1.23, "RPBE": 1.16}], "agreement": {"margin": 0.05, "all methods": {"on_each_member's_sign": {"agree": 3, "disagree": 0}, "on_each_pair's_order": {"agree": 2, "disagree": 1}}, "r²SCAN+rVV10 against r²SCAN": {"on_each_member's_sign": {"agree": 3, "disagree": 0}, "on_each_pair's_order": {"agree": 2, "disagree": 0, "too_close_to_tell": 1}, "mean_difference": -0.03, "mean_absolute_difference_as_percent_of_the_mean_size": 2.1, "mean_absolute_difference_in_changes_between_members_as_percent_of_their_mean_size": 3.5}, "HSE06 against r²SCAN": {"on_each_member's_sign": {"agree": 2, "disagree": 0}, "on_each_pair's_order": {"agree": 0, "disagree": 0, "too_close_to_tell": 1}, "mean_difference": 0.02, "mean_absolute_difference_as_percent_of_the_mean_size": 2.4, "mean_absolute_difference_in_changes_between_members_as_percent_of_their_mean_size": null}, "HISS against r²SCAN": {"on_each_member's_sign": {"agree": 2, "disagree": 0}, "on_each_pair's_order": {"agree": 0, "disagree": 0, "too_close_to_tell": 1}, "mean_difference": 0.21, "mean_absolute_difference_as_percent_of_the_mean_size": 16.8, "mean_absolute_difference_in_changes_between_members_as_percent_of_their_mean_size": null}, "LC-ωPBE against r²SCAN": {"on_each_member's_sign": {"agree": 2, "disagree": 0}, "on_each_pair's_order": {"agree": 0, "disagree": 0, "too_close_to_tell": 1}, "mean_difference": 0.155, "mean_absolute_difference_as_percent_of_the_mean_size": 15.6, "mean_absolute_difference_in_changes_between_members_as_percent_of_their_mean_size": null}, "RPBE against r²SCAN": {"on_each_member's_sign": {"agree": 2, "disagree": 0}, "on_each_pair's_order": {"agree": 0, "disagree": 0, "too_close_to_tell": 1}, "mean_difference": -0.16, "mean_absolute_difference_as_percent_of_the_mean_size": 12.8, "mean_absolute_difference_in_changes_between_members_as_percent_of_their_mean_size": null}}}, {"quantity": "the top's height over the separated reactants, with the site neutral, any molecule in the gas and any carrier at the band edge of Si, in eV", "methods_and_checks": ["Plane-wave PAW DFT, with waves that fade out about a cutoff of 510 eV and end at 561, the one k-point (¼, ¼, ¼) and 0.01 eV of Gaussian smearing. A learned potential proposed each route, and r²SCAN and HSE06 each relaxed its ends and its elastic band, unless a member's note says otherwise. The other hybrids are single points on HSE06's path, and the other functionals on r²SCAN's. Each member has its own lowest route, so the partner atoms can differ, as well as what the series changes. A route has a start and an end. Each is this route's own local minimum, with the reactants or the products side by side, and their lowest form can lie well under it. A site alone was relaxed once from the clean stack's structure, with no search for lower forms. Against 10 measured activation energies of H₂'s reaction with dangling bonds and of the H's loss, with zero-point terms, HSE06 was 0.35 eV off on average (16% of their size). That missed our marks, but beat predicting no change between like cases. The others' mean misses were: HISS 0.36 eV (17%), r²SCAN 0.39 eV (18%). At the Si and Ge of a channel, its barriers counted from H₂ in the gas were on average 0.33 eV too low (21%), and its energies to free an H atom 0.48 eV too high (18%). Some of the measured barriers count from H₂ dissolved in the oxide, which could move that first error by 0.1 eV (6%) either way. Those are all in Si, SiGe, SiC or SiO₂, and no other material's, passivant's or step's energy was checked."], "members": [{"member": "a dangling bond on Si, backed by three Si, at H120, 1.0 Å into the Si from interface 2, Si(001) under Si₂N₂O", "note": "In HSE06 and r²SCAN the step between the relaxed ends differs from its name, as Si8–Si16 also breaks and Si8–O245 is bonded at both ends. In HSE06 and r²SCAN the H that is given off ends bonded to Si8, and not as a free atom.", "HSE06": 1.46, "HISS": 1.6, "LC-ωPBE": 1.58, "r²SCAN": 1.13, "r²SCAN+rVV10": 0.9, "RPBE": 1.77}, {"member": "a dangling bond on Si, backed by two N and one O, at H176, 3.4 Å into the amorphous Si₂N₂O from interface 2, Si(001) under Si₂N₂O", "note": "In HSE06 and r²SCAN the step between the relaxed ends differs from its name, as N162–Si175 also breaks, Si193–O245 also forms and Si175–O245 is bonded at both ends. In HSE06 and r²SCAN the H that is given off ends bonded to Si10, and not as a free atom.", "HSE06": 1.56, "HISS": 1.55, "LC-ωPBE": 1.75, "r²SCAN": 1.23, "r²SCAN+rVV10": 0.97, "RPBE": 2.15}, {"member": "a dangling bond on Si, backed by two N and one O, at H178, 3.5 Å into the amorphous Si₂N₂O from interface 1, Si(001) under Si₂N₂O", "note": "In HSE06 and r²SCAN the H that is given off ends bonded to Si197, and not as a free atom.", "HSE06": 1.23, "HISS": 1.27, "LC-ωPBE": 1.24, "r²SCAN": 0.93, "r²SCAN+rVV10": 0.69, "RPBE": 1.67}], "agreement": {"margin": 0.05, "all methods": {"on_each_member's_sign": {"agree": 3, "disagree": 0}, "on_each_pair's_order": {"agree": 2, "disagree": 0, "too_close_to_tell": 1}}, "HISS against HSE06": {"on_each_member's_sign": {"agree": 3, "disagree": 0}, "on_each_pair's_order": {"agree": 2, "disagree": 0, "too_close_to_tell": 1}, "mean_difference": 0.0567, "mean_absolute_difference_as_percent_of_the_mean_size": 4.5, "mean_absolute_difference_in_changes_between_members_as_percent_of_their_mean_size": 45.5}, "LC-ωPBE against HSE06": {"on_each_member's_sign": {"agree": 3, "disagree": 0}, "on_each_pair's_order": {"agree": 3, "disagree": 0}, "mean_difference": 0.107, "mean_absolute_difference_as_percent_of_the_mean_size": 7.5, "mean_absolute_difference_in_changes_between_members_as_percent_of_their_mean_size": 54.5}, "r²SCAN against HSE06": {"on_each_member's_sign": {"agree": 3, "disagree": 0}, "on_each_pair's_order": {"agree": 3, "disagree": 0}, "mean_difference": -0.32, "mean_absolute_difference_as_percent_of_the_mean_size": 22.6, "mean_absolute_difference_in_changes_between_members_as_percent_of_their_mean_size": 9.1}, "r²SCAN+rVV10 against HSE06": {"on_each_member's_sign": {"agree": 3, "disagree": 0}, "on_each_pair's_order": {"agree": 3, "disagree": 0}, "mean_difference": -0.563, "mean_absolute_difference_as_percent_of_the_mean_size": 39.8, "mean_absolute_difference_in_changes_between_members_as_percent_of_their_mean_size": 15.2}, "RPBE against HSE06": {"on_each_member's_sign": {"agree": 3, "disagree": 0}, "on_each_pair's_order": {"agree": 3, "disagree": 0}, "mean_difference": 0.447, "mean_absolute_difference_as_percent_of_the_mean_size": 31.5, "mean_absolute_difference_in_changes_between_members_as_percent_of_their_mean_size": 84.8}}}]}